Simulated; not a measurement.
{"formula": "Ba2Mg", "space_group": "Pnma", "property": "electric field gradients and quadrupole couplings", "method": {"name": "r²SCAN", "program": "dft", "known_error": "In our tests on 74 crystals, none a known magnet or with a U, 83 quadrupole couplings lay typically 10% from the measured ones, but small ones can be far off, and in four salts with nearly degenerate d orbitals Fe's Mössbauer splittings were mostly 1.6 to 3 times too large."}, "notes": ["The gradients are for atoms at rest. Vzz is the tensor's principal value of largest size. A coupling is the size of eQVzz/h, for the isotope's tabulated quadrupole moment Q (Stone, IAEA, INDC(NDS)-0833, 2021). A site's number counts its element's sites in the structure's order."], "caution": "Some of these results are doubtful; see the notes after them.", "structure": {"cell": {"a": 8.274, "b": 6.146, "c": 11.592}, "sites": [["Ba", "4c", 0.0361, 0.25, 0.2025], ["Ba", "4c", 0.1805, 0.25, 0.5646], ["Mg", "4c", 0.2175, 0.25, 0.8892]], "relaxed_in": "r²SCAN", "starting_structure": "a calculated one from the Alexandria database"}, "values": {"sites": {"Ba1": {"Vzz_1e21_V_per_m2": 3.17, "asymmetry": 0.43, "isotope": "137Ba", "quadrupole_coupling_size_MHz": 18.1, "highest_NQR_line_MHz": 9.31}, "Ba2": {"Vzz_1e21_V_per_m2": -0.98, "asymmetry": 0.96, "isotope": "137Ba", "quadrupole_coupling_size_MHz": 5.62, "highest_NQR_line_MHz": 3.21}, "Mg": {"Vzz_1e21_V_per_m2": -0.39, "asymmetry": 0.99, "isotope": "25Mg", "quadrupole_coupling_size_MHz": 1.89, "highest_NQR_line_MHz": 0.501}}}, "ground_state": {"method": "r²SCAN", "program": "dft", "energy_above_hull_meV_per_atom": 16, "magnetic_order": "antiferromagnetic"}, "notes_on_the_results": {"notes": ["The run for the nuclei lost most of the crystal's weak moments, so its values aren't those of the magnetic state.", "At Ba1 and Ba2, a coarser mesh of k-points may change the gradient by up to a quarter, or by 0.04 × 10²¹ V/m² where it is small.", "Where the asymmetry is near 1, Vzz's sign and axis say little.", "The remaining notes are on the crystal's structure and ground state.", "Another structure of this formula, one built by analogy in space group I4/mmm, lies 9 meV per atom below the crystal.", "Only some starts reach its moments, and DFT often gives such a metal moments that the real one lacks, so this one's may not be real."]}, "run_times": {"this_property": ["r²SCAN single point with electric field gradients, 2 runs (12 atoms, spin-polarised): 3.9 min (144 k-points) and 12 min (320 k-points) on 16 vCPUs."]}}